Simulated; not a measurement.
{"formula": "LiBa3Pu2O9", "space_group": "P1", "property": "magnetic ordering temperature, exchange couplings and magnons", "method": {"name": "r²SCAN+U (U = 1 eV on Pu) fit to collinear orders' energies, with a classical Monte Carlo", "program": "The DFT code and UppASD 6.0.2", "known_error": "Our tests had too few crystals with such spins to give its error."}, "notes": ["These values belong to the calculated collinear order, which may well not be the real one, and another order would have others.", "The couplings are from the energies of collinear orders, with the relaxed crystal held. 14 runs were made, in cells of up to 60 atoms. The k-meshes have 12 to 24 points.", "The Curie–Weiss temperature is much rougher than an ordering temperature, and can have the wrong sign where couplings compete.", "With a U the couplings and magnons may still be too strong. Classical spins order too low, which can hide that in the temperature.", "An element's sites are numbered as they come in the structure.", "The remaining notes are on the crystal's structure and ground state.", "With spin–orbit coupling a gap in r²SCAN+U is usually too narrow, so it needn't be nearer the real one than the gap without.", "r²SCAN+U can choose the wrong magnetic order, or give one to a crystal that really has none.", "With a U, an order of the f orbitals can distort a crystal far more than it really does."], "caution": "The crystal's structure or ground state is in some doubt; see the notes after the results.", "structure": {"cell": {"a": 6.003, "b": 6.006, "c": 7.452, "alpha": 89.4, "beta": 89.91, "gamma": 60.18}, "sites": [["Li", "1a", 0, 0, 0], ["Ba", "1a", 0.3298, 0.3413, 0.8795], ["Ba", "1a", 0.6599, 0.6804, 0.1699], ["Ba", "1a", 0.9912, 0.0192, 0.529], ["Pu", "1a", 0.3265, 0.3511, 0.3551], ["Pu", "1a", 0.6589, 0.6814, 0.6974], ["O", "1a", 0.1614, 0.6474, 0.1879], ["O", "1a", 0.2, 0.1545, 0.2101], ["O", "1a", 0.3418, 0.8382, 0.8583], ["O", "1a", 0.4562, 0.5608, 0.5102], ["O", "1a", 0.5009, 0.0475, 0.5425], ["O", "1a", 0.6521, 0.1933, 0.2103], ["O", "1a", 0.8187, 0.3408, 0.8403], ["O", "1a", 0.8383, 0.8182, 0.8584], ["O", "1a", 0.9841, 0.5131, 0.5087]], "relaxed_in": "r²SCAN+U (U = 1 eV on Pu)", "starting_structure": "a calculated one from the Alexandria database"}, "values": {"neel_temperature_K": null}, "ground_state": {"method": "r²SCAN+U", "program": "dft", "energy_above_hull_meV_per_atom": 40, "magnetic_order": "antiferromagnetic", "kind_of_order_is_decided_in_this_method": false}, "notes_on_the_results": {"notes": ["Because of the f moments of Pu, none of the figures below is given as a value.", "They are fitted to E = −Σ J e·e over pairs of unit vectors, so a positive J favours parallel spins. There are 7 couplings, out to 6.0 Å, which take in those of longer bonds. Of the couplings, 1 is too small to tell from none, and taken as none. The fit has no separate term for 2 bonds within that reach, the shortest at 6.01 Å, so their couplings are either missing or taken in by others. The fit misses the energies by 0.04 meV per spin, where those energies span 20 meV per spin. The spins are Pu2 3.0 and Pu1 2.0 μB, by the orders' net moments. Spin–orbit coupling is left out, and the functional describes the f moments of Pu badly, so what follows may be far from the truth.", "The chief couplings in meV, each with the first atom's number of such neighbours and how their spins lie: Pu2–Pu1 −6.45 (1 at 4.30 Å, opposed), −6.11 (1 at 4.30 Å, opposed), −7.00 (1 at 4.32 Å, opposed), +0.08 (1 at 5.97 Å, parallel), +0.17 (1 at 6.00 Å, parallel); Pu1–Pu1 −0.08 (2 at 6.00 Å, parallel).", "All of one atom's couplings add up to: Pu2 +19.8, Pu1 +19.6 meV. In such a sum each counts as positive where it favours this order. In the model, parallel spins lie 20 meV per spin above this order, with the structure held.", "In the model this order is stable against every small turn, so no spiral, canting or other order lies lower.", "In a classical Monte Carlo (UppASD) it orders at 35 K, against 76 K in mean field. The Curie–Weiss temperature is −69 K for these classical spins.", "Magnons, by UppASD's linear spin-wave theory without anisotropy: their band is 20 meV wide, and long waves travel at 2.9 km/s in the fastest direction and 0.95 in the slowest.", "With the same couplings, quantum spins that all had one S would have mean-field and Curie–Weiss temperatures (S + 1)/S times as large as these classical ones. But the model's moments differ in size, and if the real spins do too, no such factor holds.", "The remaining notes are on the crystal's structure and ground state.", "The crystal's relaxation began in space group P-3m1 with 15 atoms in the primitive cell, and didn't keep that symmetry.", "The ground state's moments on plutonium are the spins alone, without the orbital moments that spin–orbit coupling brings. The real moments on plutonium, and their order, may be quite different, or they may vanish.", "The magnetic order is undecided, since the lowest states are too close to rank with confidence."]}, "run_times": {"this_property": ["r²SCAN+U single point, 14 runs (spin-polarised): from 60 s (30 atoms, 24 k-points) to 8.9 min (60 atoms, 12 k-points) on 16 vCPUs, summing to 59 min.", "UppASD, classical Heisenberg Monte Carlo temperature scan with the model's ground state and spin waves (4 spins and 12 couplings per cell, supercells of some thousands of spins): 44 s on 16 vCPUs (AMD EPYC).", "Together these used 16 vCPU-hours."]}}